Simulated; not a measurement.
{"formula": "La2PdAl3", "space_group": "P6_3/mmc", "property": "relaxed structure and formation energy", "method": {"name": "r²SCAN", "program": "dft", "known_error": "On alloys and other crystals with few anions or none in our tests, it missed measured formation enthalpies by 0.05 eV per atom and volumes by 1.5% on average. Its competing phases and elements may have used any of our builds. Put on one zero, their energies agreed within 0.13 meV per atom in nine of ten, but about one magnetic run in fifty ended in another state."}, "notes": ["A learned potential took the relaxation's first steps, and DFT finished it. No distortion of lower symmetry was looked for, except any that an order of spins or orbitals brings, so the crystal may be unstable against one.", "The hull is built from a list of measured and predicted phases of these elements, in the same method. Most of those were relaxed by a learned potential and then loosely by DFT, which in a few left the potential's cell as it was.", "In our tests the cohesive energies of 22 transition metals missed by 0.4 eV per atom on average, and a compound carries its elements' errors in proportion.", "The states at the Fermi level are averaged over about 0.1 eV.", "The formation energy is relative to double hcp La, fcc Pd (ferromagnetic in r²SCAN, unlike the real metal; the moments lower that metal by about 10 meV per Pd atom) and fcc Al.", "Our list of phases has no other structure of this formula, so none was compared."], "values": {"formation_energy_eV_per_atom": -0.675, "energy_above_hull_meV_per_atom": 15, "cohesive_energy_eV_per_atom": 4.46, "band_gap_eV": 0.0, "states_at_fermi_level_per_eV_per_atom": 0.57, "unenhanced_sommerfeld_coefficient_mJ_per_K2_per_mol_of_atoms": 1.34, "density_g_per_cm3": 5.98, "volume_Å3_per_atom": 21.51, "magnetic_order": "none", "dimensions_of_bonding": 3, "is_polar": false, "nearest_neighbours_Å": {"Pd–Al": 2.73, "La–La": 3.16}, "neighbours": {"La": "4 La (1 at 3.16 and 3 at 3.58 Å), 9 Al at 3.31 Å and 3 Pd at 3.42 Å", "Pd": "6 Al at 2.73 Å and 6 La at 3.42 Å [icosahedron]", "Al": "2 Pd at 2.73 Å, 4 Al (2 at 2.80 and 2 at 3.02 Å) and 6 La at 3.31 Å [icosahedron]"}, "lowest_mixture_of_other_formulas": [{"formula": "LaAl2", "space_group": "Fd-3m", "share_of_atoms": 0.5, "formation_energy_eV_per_atom": -0.541, "structure_is_from": "the Materials Project"}, {"formula": "LaPdAl", "space_group": "Pnma", "share_of_atoms": 0.5, "formation_energy_eV_per_atom": -0.838, "structure_is_by_analogy": true}], "energy_above_that_mixture_meV_per_atom": 15}, "structure": {"cell": {"a": 5.824, "c": 8.788}, "sites": [["La", "4f", "1/3", "2/3", 0.0704], ["Pd", "2a", 0, 0, 0], ["Al", "6h", 0.8397, 0.6794, 0.25]], "relaxed_in": "r²SCAN", "before_relaxation": {"source": "a calculated one from the Alexandria database", "space_group": "P6_3/mmc", "cell": {"a": 5.809, "c": 8.873}, "sites": [["La", "4f", "1/3", "2/3", 0.0716], ["Pd", "2a", 0, 0, 0], ["Al", "6h", 0.8373, 0.6746, 0.25]]}}, "notes_on_the_results": {"notes": ["The relaxed crystal is itself among the listed phases, one from Alexandria.", "No lower state came from starting with parallel or opposed spins. The first, coarse run had moments, which died in the relaxation."]}, "run_times": {"relaxation_and_ground_state": ["The learned potential PET-MAD, first guess at the structure, which DFT may not use (12 atoms): 14 s on 4 vCPUs (Intel Xeon).", "r²SCAN single point, 9 runs (12 atoms): from 6 s (144 k-points, light settings) to 20 s (144 k-points, spin-polarised, light settings) on 4 vCPUs (AMD EPYC), summing to 2.4 min.", "r²SCAN single point, 2 runs (24 atoms, 72 k-points, spin-polarised, light settings): 17 to 22 s each on 16 vCPUs (AMD EPYC).", "r²SCAN relaxation, 3 runs (12 atoms): from 15 s (486 k-points, 5 steps) to 16 s (245 k-points, spin-polarised, 7 steps) on 16 vCPUs (AMD EPYC), summing to 47 s.", "r²SCAN single point with band energies (12 atoms, 245 k-points, bands at 100 k-points): 9 s on 16 vCPUs (AMD EPYC).", "Together these used 36 vCPU-minutes."]}}